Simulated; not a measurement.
{"formula": "Ca2AlTaO6", "space_group": "P2_1/c", "property": "lattice thermal conductivity", "of": {"temperature_K": 600}, "method": {"name": "the phonons' Boltzmann equation with three-phonon, four-phonon and isotope scattering, and wave-like tunnelling between branches, on forces from r²SCAN", "program": "The DFT code, phono3py 4.13 and FourPhonon 1.3, with our own scripts for the force constants", "known_error": "In our test of r²SCAN near 300 K on 7 crystals with such strongly damped phonons, it was typically a factor of 1.4 from the measured value, and mostly too low."}, "notes": ["The crystal is taken as perfectly ordered, and any mixing of its elements on one kind of site, as in a solid solution, would usually lower the conductivity, and greatly if their masses differ widely.", "The conductivity is a mean over directions, for the perfect lattice as it is at 0 K, whether or not that survives to this temperature.", "The force constants were fitted to the forces in 70 randomly displaced supercells, with Born charges found by perturbation theory with r²SCAN.", "The strongest bonds set the cubic forces' share, which says little of a loosely held atom.", "The carriers' medians are weighted by the heat that each mode carries, and that of the free path needn't be the product of the other two. These medians follow whichever modes still carry the heat, so more scattering can raise them.", "Branches are counted from the lowest at each wavevector.", "The phonons' mesh has 315 wavevectors, and a listed mode's share of the heat is that of all its equivalent wavevectors together. The modes nearest Γ also stand for the longer waves that the mesh misses, so their shares, and those of the lowest frequencies, depend on the mesh.", "Tunnelling between branches is in the conductivity, and is left out of the shares of the heat and of the medians.", "The grains' walls are taken to scatter every phonon. The values by axis within one grain have the bulk crystal's tunnelling.", "Wavevectors q are in the reciprocal axes of the conventional cell.", "The values leave out spin–orbit coupling.", "The remaining notes are on the crystal's structure and ground state.", "In a wide-gap oxide of Ti, V, Nb, Ta, Mo or W, the gap in r²SCAN is typically 0 to 15% below the measured edge of absorption, by our tests."], "caution": "Some of these results are doubtful; see the notes after them.", "structure": {"cell": {"a": 5.361, "b": 5.423, "c": 9.299, "beta": 125.07}, "sites": [["Ca", "4e", 0.2415, 0.0359, 0.749], ["Al", "2a", 0, 0, 0], ["Ta", "2d", 0.5, 0, 0.5], ["O", "4e", 0.1705, 0.2173, 0.4627], ["O", "4e", 0.2449, 0.709, 0.4621], ["O", "4e", 0.3172, 0.0163, 0.2452]], "relaxed_in": "r²SCAN", "starting_structure": "a calculated one from the Open Quantum Materials Database"}, "values": {"conductivity_W_per_m_K": 3.6, "conductivity_by_axis_W_per_m_K": {"a": 3.6, "b": 3.4, "c": 3.5}, "principal_conductivities_W_per_m_K": [3.4, 3.5, 3.7], "isotopically_pure_conductivity_W_per_m_K": 3.6, "conductivity_in_100_nm_grains_W_per_m_K": 3.0, "conductivity_by_axis_within_one_100_nm_grain_W_per_m_K": {"a": 3.1, "b": 2.9, "c": 3.0}, "frequency_below_which_heat_is_carried_in_100_nm_grains_cm-1": {"50%": 92, "90%": 412}, "percent_of_heat_by_the_lowest_three_branches_in_100_nm_grains": 59, "lattice_thermal_diffusivity_mm2_per_s": 1.0, "isochoric_heat_capacity_MJ_per_m3_K": 3.45, "heat_carriers": {"median_free_path_nm": 15, "median_speed_km_per_s": 3.6, "median_lifetime_ps": 3.8, "percent_of_heat_capacity_that_carries_half_the_heat": 0.54}, "frequency_below_which_heat_is_carried_cm-1": {"50%": 84, "90%": 381}, "percent_of_heat_by_frequency_cm-1": {"0 to 50": 20, "50 to 100": 44, "100 to 150": 10, "150 to 200": 5, "200 to 250": 4, "250 to 300": 3, "300 to 350": 2, "350 to 400": 3, "400 to 450": 2, "450 to 500": 2, "over 500": 5}, "percent_of_heat_by_branch": {"1": 20, "2": 23, "3": 23, "4": 2, "5": 4, "6": 2, "7 to 60": 26}, "modes_that_carry_the_most_heat": [{"branch": 3, "at": "q = (1/9, 0, 0)", "equivalent_wavevectors": 2, "frequency_cm-1": 65, "speed_km_per_s": 7.3, "lifetime_ps": 9.3, "percent_of_heat": 3.8}, {"branch": 3, "at": "q = (1/9, 0, −1/5)", "equivalent_wavevectors": 2, "frequency_cm-1": 59, "speed_km_per_s": 7.1, "lifetime_ps": 8.4, "percent_of_heat": 3.1}, {"branch": 3, "at": "q = (0, 1/7, 0)", "equivalent_wavevectors": 2, "frequency_cm-1": 64, "speed_km_per_s": 6.8, "lifetime_ps": 7.4, "percent_of_heat": 3.1}, {"branch": 3, "at": "q = (0, 1/7, 1/5)", "equivalent_wavevectors": 4, "frequency_cm-1": 93, "speed_km_per_s": 6.7, "lifetime_ps": 4.6, "percent_of_heat": 3.0}, {"branch": 2, "at": "q = (0, 1/7, 0)", "equivalent_wavevectors": 2, "frequency_cm-1": 42, "speed_km_per_s": 4.6, "lifetime_ps": 13, "percent_of_heat": 2.5}, {"branch": 3, "at": "q = (1/9, 1/7, 0)", "equivalent_wavevectors": 4, "frequency_cm-1": 90, "speed_km_per_s": 6.6, "lifetime_ps": 3.9, "percent_of_heat": 2.5}, {"branch": 3, "at": "q = (1/9, 1/7, −1/5)", "equivalent_wavevectors": 4, "frequency_cm-1": 85, "speed_km_per_s": 6.5, "lifetime_ps": 3.9, "percent_of_heat": 2.4}, {"branch": 3, "at": "q = (0, 0, 1/5)", "equivalent_wavevectors": 2, "frequency_cm-1": 65, "speed_km_per_s": 7.2, "lifetime_ps": 5.5, "percent_of_heat": 2.3}], "heat_capacity_weighted_anharmonic_linewidth_percent_of_frequency": 4.3, "cubic_forces_at_classical_thermal_displacements_percent_of_harmonic": 18, "four_phonon_percent_of_heat_carrying_phonons_scattering": 10, "tunnelling_percent_of_conductivity": 25}, "ground_state": {"method": "r²SCAN", "program": "dft", "energy_above_hull_meV_per_atom": 0, "magnetic_order": "none"}, "notes_on_the_results": {"notes": ["The direction of the lowest principal value lies along b.", "The conductivity would be 9% higher without four-phonon scattering, and unchanged in the relaxation-time approximation.", "Our own correction for the longest sound waves, which phono3py's mesh samples poorly, gives 13% of the conductivity.", "Tunnelling isn't calculated again for the mean values without four-phonon scattering, with one isotope of each element and in grains, but is held at 0.90 W/(m K).", "By the fitted force constants, the lowest optical mode at Γ is 107 cm⁻¹, moving the atoms mostly along a, with 69% of its kinetic energy on Ta, 19% on Ca and 11% on O; and the lowest mode of the waves that double the cell, at q = (0, 0, 1/2), is 82 cm⁻¹, moving the atoms mostly along a, with 58% of its kinetic energy on Ta, 19% on O and 19% on Ca.", "At 600 K its phonons are strongly damped. Heat then also shifts their frequencies, which is left out, and can change the value by a third or more.", "A separate calculation of its harmonic spectrum, by frozen waves, found no imaginary mode at its own wavevectors."]}, "run_times": {"this_property": ["Drawing of randomly displaced supercells: 2 s on 4 vCPUs (AMD EPYC).", "r²SCAN single point, 70 runs: from 7 s (60 atoms, 2×2×2 k-mesh) to 23 s (100 atoms, 2×2×2 k-mesh) on 16 vCPUs (AMD EPYC), summing to 15 min.", "r²SCAN single point, 4 runs (60 atoms, 6 k-points): 18 to 19 s each on 4 vCPUs (AMD EPYC), summing to 75 s.", "r²SCAN DFPT permittivity and Born charges with their ground state (20 atoms, 36 k-points, further k-points of its own for the field's response): 12 s on 16 vCPUs (AMD EPYC).", "phono3py and FourPhonon, phonon Boltzmann transport with three-phonon scattering and randomly sampled four-phonon processes, after a fit of force constants to given forces (20 atoms, 315 three-phonon q-points): 5.2 min on 16 vCPUs (AMD EPYC).", "Together these used 5.6 vCPU-hours."]}}